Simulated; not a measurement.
{"formula": "NaLaSeS", "space_group": "R3m", "property": "electric field gradients and quadrupole couplings", "method": {"name": "r²SCAN+rVV10", "program": "dft", "known_error": "In our tests on 74 crystals, 83 quadrupole couplings of various elements lay typically 10% from the measured ones, and within 25% four times in five, though small ones can be far off."}, "notes": ["The gradients are for atoms at rest. Vzz is the tensor's principal value of largest size. A coupling is the size of eQVzz/h, for the isotope's tabulated quadrupole moment Q (Stone, IAEA, INDC(NDS)-0833, 2021).", "The remaining notes are on the crystal's structure and ground state.", "The gap in r²SCAN+rVV10 is typically 20 to 30% too narrow, by our tests."], "structure": {"cell": {"a": 4.279, "c": 20.08}, "sites": [["Na", "3a", 0, 0, 0], ["La", "3a", 0, 0, 0.4949], ["Se", "3a", 0, 0, 0.2469], ["S", "3a", 0, 0, 0.7532]], "relaxed_in": "r²SCAN+rVV10", "starting_structure": "a calculated one from the Alexandria database"}, "values": {"sites": {"Na": {"Vzz_1e21_V_per_m2": 0.061, "asymmetry": 0.0, "Vzz_axis": "along c", "isotope": "23Na", "quadrupole_coupling_size_MHz": 0.154, "highest_NQR_line_MHz": 0.077}, "La": {"Vzz_1e21_V_per_m2": 4.34, "asymmetry": 0.0, "isotope": "139La", "quadrupole_coupling_size_MHz": 21.6, "highest_NQR_line_MHz": 4.63}, "Se": {"Vzz_1e21_V_per_m2": 0.58, "asymmetry": 0.0}, "S": {"Vzz_1e21_V_per_m2": -0.22, "asymmetry": 0.0, "isotope": "33S", "quadrupole_coupling_size_MHz": 0.37, "highest_NQR_line_MHz": 0.185}}}, "ground_state": {"method": "r²SCAN+rVV10", "program": "dft", "energy_above_hull_meV_per_atom": 4, "magnetic_order": "none"}, "run_times": {"this_property": ["r²SCAN+rVV10 single point with electric field gradients (4 atoms, 392 k-points): 16 s on 4 vCPUs (Intel Xeon)."]}}